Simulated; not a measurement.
{"formula": "C13H19ClO3", "space_group": "P2_1", "property": "spin–orbit splittings at the band edges", "method": {"name": "r²SCAN with spin–orbit coupling", "program": "dft", "known_error": "In our tests on 11 semiconductors with no atom heavier than tellurium, r²SCAN's split-off energies were typically 5% under the measured ones (in Carrier and Wei, arXiv:cond-mat/0403409), while its gaps are usually too narrow, and its spin splittings have had only one test against measurement (Sakano et al., arXiv:1205.3005)."}, "notes": ["The bands, and so the gap, were made self-consistent with spin–orbit coupling, with no atom moved.", "Coordinates of k are in the reciprocal axes of the conventional cell.", "The remaining notes are on the crystal's structure and ground state.", "In a crystal of molecules, the gap in r²SCAN+rVV10 was typically 35 to 45% narrower than by G₀W₀ in our tests."], "values": {"r²SCAN_gap_without_the_coupling_eV": 3.58, "r²SCAN_gap_with_the_coupling_eV": 3.58, "valence_top_at": "zone-boundary point k = (0, 0.5, 0.5)", "conduction_bottom_at": "near k = (0.5, 0, −0.42)", "valence_spin_splitting_meV": 0, "conduction_spin_splitting_meV": 0, "conduction_spin_splitting_coefficient_α_eV_Å": "under 0.05"}, "structure": {"cell": {"a": 7.18, "b": 6.843, "c": 12.274, "beta": 92.24}, "sites": [["C", "2a", -0.0041, 0, 0.1567], ["C", "2a", 0.0082, 0.7861, 0.1972], ["C", "2a", 0.1813, 0.7899, 0.5187], ["C", "2a", 0.1863, 0.9646, 0.5949], ["C", "2a", 0.1981, 0.0806, 0.1727], ["C", "2a", 0.2129, 0.7662, 0.237], ["C", "2a", 0.2216, 0.1008, 0.295], ["C", "2a", 0.2355, 0.8882, 0.3416], ["C", "2a", 0.2369, 0.2641, 0.1096], ["C", "2a", 0.2945, 0.8157, 0.037], ["C", "2a", 0.3167, 0.8934, 0.1532], ["C", "2a", 0.3703, 0.7232, 0.4829], ["C", "2a", 0.4753, 0.4233, 0.8217], ["H", "2a", 0.0261, 0.182, 0.8679], ["H", "2a", 0.0451, 0.5095, 0.9298], ["H", "2a", 0.0867, 0.258, 0.7378], ["H", "2a", 0.0459, 0.0104, 0.6129], ["H", "2a", 0.1033, 0.5878, 0.7994], ["H", "2a", 0.0978, 0.6718, 0.5514], ["H", "2a", 0.1352, 0.3771, 0.1279], ["H", "2a", 0.1503, 0.7968, 0.0082], ["H", "2a", 0.2282, 0.2365, 0.0218], ["H", "2a", 0.2632, 0.0863, 0.5612], ["H", "2a", 0.2639, 0.617, 0.2482], ["H", "2a", 0.3638, 0.6739, 0.0321], ["H", "2a", 0.3613, 0.914, 0.9802], ["H", "2a", 0.3627, 0.5748, 0.4494], ["H", "2a", 0.3753, 0.3221, 0.1309], ["H", "2a", 0.4031, 0.2828, 0.8208], ["H", "2a", 0.4164, 0.5137, 0.8851], ["H", "2a", 0.4821, 0.7332, 0.545], ["H", "2a", 0.4437, 0.494, 0.7437], ["O", "2a", 0.0935, 0.853, 0.4173], ["O", "2a", 0.2232, 0.2477, 0.3495], ["O", "2a", 0.4067, 0.8621, 0.3991], ["Cl", "2a", 0.3009, 0.8999, 0.7232]], "relaxed_in": "r²SCAN+rVV10", "starting_structure": "a measured one from the Crystallography Open Database"}, "ground_state": {"method": "r²SCAN+rVV10", "program": "dft", "energy_above_hull_meV_per_atom": 172, "magnetic_order": "none"}, "notes_on_the_results": {"notes": ["Without the coupling, neither edge is a threefold level that lies clear of the other bands, so no split-off energy is given.", "Spins at the valence edge: the band's two branches lie within 1 meV of each other. At the zone-boundary point k = (0, 0.5, 0.5) the level is fourfold, or nearly, so no one linear coefficient describes it.", "Spins at the conduction edge: the band's two branches lie within 1 meV of each other. Near the zone-boundary point k = (0.5, 0, −0.5) they have no splitting that is linear in k, or one with a coefficient under 0.05 eV Å.", "The remaining notes are on the crystal's structure and ground state.", "Its volume ends 7% smaller than in the measured structure from which it began. The calculation leaves out thermal and zero-point expansion."]}, "run_times": {"this_property": ["r²SCAN single point, 2 runs (72 atoms): 15 s (18 k-points) and 2.0 min (64 k-points) on 16 vCPUs (Intel Xeon).", "r²SCAN single point with band energies, 3 runs (72 atoms, 18 k-points): from 35 s (bands at 20 k-points) to 62 s (bands at 66 k-points) on 16 vCPUs (Intel Xeon), summing to 2.2 min.", "r²SCAN+SOC single point with band energies (72 atoms, 18 k-points, with a search for the band edges over many further k-points): 4.1 min on 16 vCPUs (Intel Xeon).", "Together these used 2.3 vCPU-hours."]}}